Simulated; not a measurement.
{"formula": "C3H4BrN3O3Pb", "space_group": "Pna2_1", "property": "relaxed structure and formation energy", "method": {"name": "r²SCAN+rVV10", "program": "dft", "known_error": "On molecular and organic crystals with hydrogen in our tests, none with a Hubbard U, it put 14 formation energies 0.1 eV per atom below their measured enthalpies, and made volumes 5% too small, on average. Its competing phases and elements may have used any of our builds. Put on one zero, their energies agreed within 0.13 meV per atom in nine of ten, but about one magnetic run in fifty ended in another state."}, "notes": ["The values with spin–orbit coupling rest on a further run, with no atom moved. All the others leave it out. In our tests on four compounds of Pb, formation energies lay 0.12 eV per atom below measured enthalpies on average without the coupling, and 0.03 below with it.", "The hull is built from a list of measured and predicted phases of these elements, in the same method. Most of those were relaxed by a learned potential and then loosely by DFT, which in a few left the potential's cell as it was.", "Without spin–orbit coupling, which lowers free atoms of Tl, Pb, Bi and Po, the cohesive energy is too high.", "The formation energy leaves out zero-point energy, which matters with so much hydrogen, and in our tests those of compounds rich in N–H bonds lay 0.06 to 0.19 eV per atom below their measured enthalpies.", "An organic compound can lie far above the hull and still keep, since its bonds change only over high barriers.", "The groups are judged by their atoms' distances, and leave out bonds to metals.", "A label such as C1 counts that element's sites, in the structure's order.", "The formation energy is relative to fcc Pb, graphite, O₂ molecules, N₂ molecules, H₂ molecules and solid Br₂.", "Our list of phases has no other structure of this formula, so none was compared.", "The gap in r²SCAN+rVV10 is typically 20 to 30% too narrow, by our tests."], "structure": {"cell": {"a": 8.482, "b": 14.982, "c": 5.764}, "sites": [["Pb", "4a", 0.1961, 0.0788, 0], ["C", "4a", 0.0163, 0.2842, 0.0994], ["C", "4a", 0.0476, 0.7454, 0.3719], ["C", "4a", 0.098, 0.824, 0.0791], ["O", "4a", 0.0414, 0.6458, 0.6836], ["O", "4a", 0.0763, 0.4605, 0.5234], ["O", "4a", 0.1198, 0.2351, 0.1909], ["N", "4a", 0.0047, 0.8213, 0.263], ["N", "4a", 0.1609, 0.7014, 0.2633], ["N", "4a", 0.1924, 0.7527, 0.0785], ["H", "4a", 0.0438, 0.4177, 0.4036], ["H", "4a", -0.0213, 0.489, 0.5698], ["H", "4a", 0.1, 0.8744, 0.945], ["H", "4a", 0.2241, 0.2374, 0.4539], ["Br", "4a", 0.1771, -0.0114, 0.5446]], "relaxed_in": "r²SCAN+rVV10", "before_relaxation": {"source": "a measured one from the Crystallography Open Database", "space_group": "Pna2_1", "cell": {"a": 8.48, "b": 15.706, "c": 5.75}, "sites": [["Pb", "4a", 0.1814, 0.0847, 0], ["C", "4a", 0.0072, 0.2814, 0.1113], ["C", "4a", 0.0614, 0.7476, 0.3871], ["C", "4a", 0.1174, 0.8246, 0.1003], ["O", "4a", 0.0463, 0.6491, 0.6892], ["O", "4a", 0.0833, 0.4683, 0.4991], ["O", "4a", 0.1052, 0.2321, 0.2043], ["N", "4a", 0.0251, 0.8225, 0.2853], ["N", "4a", 0.1718, 0.7042, 0.2715], ["N", "4a", 0.2067, 0.7557, 0.0903], ["H", "4a", 0.051, 0.428, 0.4231], ["H", "4a", 0.066, 0.466, 0.6391], ["H", "4a", 0.1194, 0.8685, 0.9919], ["H", "4a", 0.2238, 0.2453, 0.4851], ["Br", "4a", 0.1636, 0.0015, 0.5435]]}}, "values": {"formation_energy_eV_per_atom": -0.618, "energy_above_hull_meV_per_atom": 138, "cohesive_energy_eV_per_atom": 4.62, "band_gap_eV": 3.44, "gap_is_direct": true, "least_direct_gap_eV": 3.44, "density_g_per_cm3": 3.78, "volume_Å3_per_atom": 12.21, "magnetic_order": "none", "formation_energy_with_spin_orbit_eV_per_atom": -0.596, "band_gap_with_spin_orbit_eV": 3.37, "least_direct_gap_with_spin_orbit_eV": 3.37, "covalent_groups_of_non_metals_per_formula_unit": {"C3H2N3O2": 1, "H2O": 1}, "dimensions_of_bonding": 3, "is_polar": true, "nearest_neighbours_Å": {"O–H": 0.97, "N–H": 1.03, "C–H": 1.08, "C–O": 1.25, "C–N": 1.32, "H–Br": 2.58, "Pb–N": 2.59}, "neighbours": {"Pb": "2 N at 2.59 and 2.65 Å, 3 O (1 at 2.62, 1 at 2.66 and 1 at 2.67 Å) and 3 Br (1 at 2.96, 1 at 3.33 and 1 at 3.42 Å)", "C1": "2 O at 1.25 and 1.26 Å (127° apart) and 1 C at 1.49 Å", "C2": "2 N at 1.32 and 1.35 Å (113° apart) and 1 C at 1.49 Å", "C3": "1 H at 1.08 Å and 2 N at 1.32 and 1.34 Å (N–C–N 110°)", "O1 and O3": "1 C at 1.25 to 1.26 Å and 1 Pb at 2.66 to 2.67 Å (C–O–Pb 119 to 121°)", "O2": "2 H at 0.97 and 0.98 Å (104° apart) and 1 Pb at 2.62 Å", "N1": "2 C at 1.32 and 1.35 Å (104° apart) and 1 Pb at 2.65 Å", "N2": "1 C at 1.32 Å, 1 N at 1.34 Å (C–N–N 104°) and 1 Pb at 2.59 Å", "N3": "1 H at 1.03 Å, 1 C at 1.34 Å and 1 N at 1.34 Å (C–N–N 110°)", "H1": "1 O at 0.98 Å, facing 1 O at 1.74 Å (O–H···O 170°)", "H2": "1 O at 0.97 Å, facing 1 Br at 2.58 Å (O–H···Br 153°)", "H3": "1 C at 1.08 Å", "H4": "1 N at 1.03 Å, facing 1 O at 1.76 Å (N–H···O 162°)", "Br": "1 H at 2.58 Å (bonded to another atom) and 3 Pb (1 at 2.96, 1 at 3.33 and 1 at 3.42 Å)"}, "shortest_distances_of_other_pairs_Å": {"Pb–C": 3.39}, "lowest_mixture_of_other_formulas": [{"formula": "NH4Br", "space_group": "P-43m", "share_of_atoms": 0.4, "formation_energy_eV_per_atom": -0.6, "structure_is_from": "the Materials Project"}, {"formula": "PbCO3", "space_group": "Pnma", "share_of_atoms": 0.333, "formation_energy_eV_per_atom": -1.531, "structure_is_from": "the Materials Project"}, {"formula": "N2", "space_group": "P4_2/mnm", "share_of_atoms": 0.133, "formation_energy_eV_per_atom": -0.047, "structure_is_from": "the Materials Project"}, {"formula": "C", "share_of_atoms": 0.133}], "energy_above_that_mixture_meV_per_atom": 138}, "measured": ["Measured at 298 K: a = 8.480 Å, b = 15.706 Å and c = 5.750 Å (Safarifard and Morsali, CrystEngComm, 2011; COD 7206319). The relaxed volume is 4.3% smaller. In the measured cell, the relaxed fractional coordinates put every atom but H within 0.24 Å of its measured place, and every H within 0.90 Å. A measured place of H is often rough, above all where it was found with X-rays, which hardly see H and put it too near the atom that it is bonded to.", "Measured: volume 12.76 Å³/atom (298 K, diffraction)."], "notes_on_the_results": {"notes": ["DFT reaches this structure both by itself and after a learned potential has taken the relaxation's first steps. No distortion of lower symmetry was looked for, except any that an order of spins or orbitals brings, so the crystal may be unstable against one.", "Through its 3 O, 2 N and 3 Br, Pb shares edges with 2 Pb, and corners with 2 Pb. That count leaves out C.", "The relaxed crystal is itself among the listed phases, and the Materials Project or the COD lists a sample in its space group.", "No moments survive from a start with parallel spins.", "The band gap is direct, at a point near k = (0, 0, 0.48). The conduction bands are as low at the zone-boundary point k = (0, 0.5, 0.5), to within 0.01 eV. Here k is in the reciprocal axes of the conventional cell."]}, "run_times": {"relaxation_and_ground_state": ["The learned potential PET-MAD, first guess at the structure, which DFT may not use (60 atoms): 27 s on 4 vCPUs (AMD EPYC).", "r²SCAN+rVV10 single point, 3 runs (60 atoms, 12 k-points): from 6 s to 22 s (spin-polarised) on 16 vCPUs, summing to 49 s.", "r²SCAN+rVV10 relaxation, 4 runs (60 atoms): from 14 s (12 k-points, 3 steps) to 58 s (12 k-points, 13 steps) on 16 vCPUs (AMD EPYC), summing to 2.2 min.", "r²SCAN+rVV10 single point with band energies, 2 runs (60 atoms, 12 k-points): 32 s (bands at 28 k-points) and 57 s (bands at 81 k-points) on 16 vCPUs (AMD EPYC).", "r²SCAN+rVV10+SOC single point with band energies (60 atoms, 12 k-points, bands at 12 k-points): 58 s on 16 vCPUs (Intel Xeon).", "Together these used 89 vCPU-minutes."]}}